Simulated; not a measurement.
{"formula": "RbKCo2Br8", "space_group": "P1", "property": "refractive index and optical absorption", "method": {"name": "r²SCAN+U+rVV10 by independent particles, moved to HSE06's gap, without excitons, local fields, phonons or spin–orbit coupling", "program": "dft", "known_error": "We have no test on magnets, and in our tests on 54 other crystals with direct gaps over 1.2 eV, it missed the refractive index measured below the gap by 3% on average."}, "notes": ["In a magnet one shift for all transitions is crude, and those within an ion's own shell, which colour many such crystals, are missing.", "The onsets share the error of HSE06's gap. In our tests on 44 magnetic insulators of 3d metals, HSE06 missed the measured gap, mostly an edge of absorption, by 0.7 eV on average, and was usually too wide.", "The remaining notes are on the crystal's structure and ground state.", "In our tests on five chlorides and bromides, the gap in r²SCAN with a U was up to 1.5 eV too narrow.", "r²SCAN+U+rVV10 can choose the wrong magnetic order, or give one to a crystal that really has none.", "With a U, an order of the d orbitals can distort a crystal far more than it really does."], "values": {"refractive_index_at_long_wavelengths": 1.96, "electronic_permittivity": 3.84, "refractive_index_at_589_nm": 2.38, "refractive_index_at_589_nm_by_polarisation": {"at 29° from b": 2.3, "at 39° from a": 2.4, "at 47° from c": 2.43}, "birefringence_at_long_wavelengths": 0.027, "birefringence_at_589_nm": 0.125, "abbe_number": null, "onset_of_direct_absorption_at_1_per_μm_eV": 2.16, "onset_above_band_gap_eV": 0.03, "onset_of_direct_absorption_at_10_per_μm_eV": 2.37, "direct_absorption_at_589_nm_per_μm": 0, "efficiency_of_an_ideal_solar_cell_0.5_μm_thick_by_direct_absorption_percent": 19.0}, "structure": {"cell": {"a": 6.941, "b": 6.968, "c": 10.312, "alpha": 109.53, "beta": 90.17, "gamma": 119.49}, "sites": [["Rb", "1a", 0, 0, 0], ["K", "1a", 0.5128, 0.9799, 0.5005], ["Co", "1a", 0.2407, 0.477, 0.7753], ["Co", "1a", 0.7268, 0.4448, 0.2252], ["Br", "1a", 0.0376, 0.4638, 0.328], ["Br", "1a", 0.1511, 0.0826, 0.6735], ["Br", "1a", 0.3047, 0.6151, 0.0175], ["Br", "1a", 0.4124, 0.2238, 0.3083], ["Br", "1a", 0.5487, 0.6993, 0.6902], ["Br", "1a", 0.6246, 0.2473, 0.9837], ["Br", "1a", 0.8115, 0.8356, 0.2886], ["Br", "1a", 0.9319, 0.5006, 0.713]], "relaxed_in": "r²SCAN+U+rVV10 (U = 2.3 eV on Co)", "starting_structure": "a calculated one from the Alexandria database"}, "ground_state": {"method": "r²SCAN+U+rVV10", "program": "dft", "energy_above_hull_meV_per_atom": 131, "magnetic_order": "antiferromagnetic"}, "notes_on_the_results": {"notes": ["Every transition is moved up by 0.95 eV, which makes the least direct gap 2.16 eV, as in HSE06. The band gap in HSE06 is 2.13 eV, and without phonons nothing is absorbed between the two.", "The transition across r²SCAN+U+rVV10's least direct gap is weak: its Kane energy 2|p|²/m is 0.03 eV, as a mean over polarisations. No transition at that point up to 3.0 eV higher has a mean Kane energy of 1 eV.", "The polarisations' onsets lie close together: their spread, from where one reaches 1 per μm to where all do, is 0.03 eV.", "Up to 9 eV, the mean ε₂, smoothed by 0.1 eV, has peaks of 3.7 at 2.6 eV, 1.4 at 4.6 eV, 1.4 at 5.7 eV and 1.2 at 7.2 eV.", "The mean index rises by 0.1876 from 656 to 486 nm, for an Abbe number of 7.4, which doesn't count, since the crystal absorbs at or near those wavelengths.", "Sunlight (AM1.5G) offers 11.8 mA/cm² above the band gap of 2.13 eV, of which a film 500 nm thick on a mirror, with no reflection at its front, absorbs 11.2. With only the radiative loss of a perfect absorber with that gap, a film's efficiency would be 19.0%.", "The remaining notes are on the crystal's structure and ground state.", "The crystal's relaxation began in space group R-3 with 12 atoms in the primitive cell, and didn't keep that symmetry."]}, "run_times": {"this_property": ["HSE06 single point with band energies (24 atoms, 12 k-points, bands at 6 k-points, spin-polarised): 3.6 min on 32 vCPUs (Intel Xeon).", "r²SCAN+U+rVV10 single point with independent-particle optics (24 atoms, 60 k-points, 265 bands, k·p interpolation between the k-points, spin-polarised): 7.0 min on 16 vCPUs (Intel Xeon).", "r²SCAN+U+rVV10 single point with independent-particle optics (24 atoms, 60 k-points, 1 k-point for the optics, 60 empty bands, spin-polarised): 10 min on 16 vCPUs (Intel Xeon).", "Together these used 6.5 vCPU-hours."]}}